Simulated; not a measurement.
{"formula": "Mg2VNi9", "space_group": "P4/mmm", "property": "optical response and colour of a metal", "method": {"name": "r²SCAN", "program": "dft", "known_error": "In our tests on 21 metals, its reflectance near 633 nm missed the measured one by 4 percentage points in the median, but by 19 to 28 in copper, TiN and AuAl₂, and in an earlier test by 38 in VN."}, "notes": ["The spectrum is that of independent particles, without local fields or spin–orbit coupling. The free electrons' damping isn't calculated, but taken as 0.1 eV. The transitions between bands are smeared by 0.1 eV, and their lifetimes, which would smooth peaks and dips, are left out.", "A reflectance is a flat surface's at normal incidence, and the colour is that of its mirror reflection in daylight. They and ε are means over polarisations. The film is free-standing and has that mean ε, and the sunlight is AM1.5G. The sphere is far smaller than the wavelength, and a value for a range is a mean over photon energy.", "These are the figures of the magnetic order that is given, and can change much with that order. The plasma energy and colour can be far off if the moments are false.", "The lowest plasmon is taken as the first energy at which ε₁ rises through zero with an ε₂ under 2, or under 5 if that zero is sharp. The strongest peak of energy loss can lie far higher. Over 8 eV ε₁ often grazes zero, so the plasmon can be many eV wide, and another zero could have counted. Its energy hasn't been tested against measurement.", "The remaining notes are on the crystal's structure and ground state.", "r²SCAN can give a metal moments that are too large, or that the real one lacks, and can choose the wrong order."], "caution": "The crystal's structure or ground state is in some doubt; see the notes after the results.", "structure": {"cell": {"a": 3.57, "c": 10.73}, "sites": [["Mg", "2g", 0, 0, 0.3305], ["V", "1a", 0, 0, 0], ["Ni", "1c", 0.5, 0.5, 0], ["Ni", "2e", 0, 0.5, 0.5], ["Ni", "2h", 0.5, 0.5, 0.3297], ["Ni", "4i", 0, 0.5, 0.1568]], "relaxed_in": "r²SCAN", "starting_structure": "a calculated one, made by putting other elements into a structure from the Materials Project or the Crystallography Open Database and relaxing it with the learned potential PET-OMat"}, "values": {"unscreened_plasma_energy_of_free_electrons_eV": 2.94, "least_unscreened_plasma_energy_over_polarisations_eV": 2.34, "polarisation_of_plasmon_and_onset": "across c", "lowest_plasmon_eV": 10.64, "interband_onset_eV": null, "reflectance_percent": {"450 nm": 67, "550 nm": 69, "633 nm": 70, "650 nm": 71}, "permittivity_at_633_nm": {"ε1": -15, "ε2": 32}, "interband_ε2": {"0.5 eV": 50, "0.75 eV": 52, "1 eV": 71, "1.25 eV": 71, "1.5 eV": 52, "2 eV": 31, "3 eV": 12, "5 eV": 6.1}, "plasmonic_quality_−ε1/ε2_at_633_nm": 0.47, "colour_CIELAB": {"L*": 87, "a*": 0, "b*": 2, "C*": 2}, "sunlight_absorbed_by_an_opaque_piece_percent": 31, "daylight_through_a_10_nm_film_percent": 15, "width_of_hyperbolic_range_eV": 0.0, "absorption_of_a_small_sphere_in_water_um2_per_um3": {"400 to 700 nm": 12, "700 to 1350 nm": 2.4}, "mean_interband_ε2_from_800_to_2500_nm": 60}, "ground_state": {"method": "r²SCAN", "program": "dft", "energy_above_hull_meV_per_atom": 39, "magnetic_order": "ferromagnetic", "kind_of_order_is_decided_in_this_method": false}, "notes_on_the_results": {"notes": ["The free electrons' plasma energy is 2.94 eV (3.2 across c and 2.3 along c). The plasmon is given for light polarised across c, where the crystal conducts best. That polarisation's ε₁ first rises through zero at 0.38 eV, but with an ε₂ of 79 that is too damped to count as a plasmon. The lowest zero that is sharp, or has little loss, is the plasmon at 10.64 eV.", "Up to 8 eV, the mean ε₂ of the transitions between bands has a local peak of 75 at 1.1 eV. For light polarised across c, the ε₂ of the transitions between bands is already over 1 at 0.3 eV, the lowest energy that is looked at, so no onset is given. A clear window, in which it stays under 1 just above the plasmon, is looked for only where the plasmon lies under 5 eV.", "At 633 nm, depending on the polarisation, it reflects 72% across c and 67% along c, a contrast of 5 points.", "The absorption of a small sphere of it in water has no strong, clear peak between 0.5 and 5 eV, but rises to 87 μm² per μm³ by 5 eV. The sphere's plasmon needs ε₁ near −3.5 and a small ε₂.", "From 0.3 eV, the lowest energy that is looked at, to 0.37 eV, ε₁ is negative for one polarisation and positive for another. But to count as hyperbolic it has to be larger in size than ε₂ in both, and no such range is 0.05 eV wide. Within that stretch it comes nearest at 0.31 eV, where ε is −17 + 90i across c and 17 + 97i along c.", "The remaining notes are on the crystal's structure and ground state.", "The magnetic order is undecided, since the lowest states are too close to rank with confidence."]}, "run_times": {"this_property": ["r²SCAN single point with independent-particle optics (12 atoms, 784 k-points, 196-point k-mesh for the optics, 196 bands, k·p interpolation between the k-points, spin-polarised): 60 s on 16 vCPUs (AMD EPYC)."]}}